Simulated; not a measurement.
{"formula": "W2Mn3Si", "space_group": "P6_3/mmc", "property": "plasma frequency and Fermi velocity", "method": {"name": "r²SCAN", "program": "The DFT code and BoltzTraP2 26.3.1", "known_error": "In our tests on 28 metals, its plasma frequencies missed the measured ones by 13% in the median and were mostly too high, most of all in the magnets Fe and FeSn, at 1.7 and 2.6 times the measured."}, "notes": ["BoltzTraP2 interpolated the bands from 675 irreducible k-points. The sums over the Fermi surface are at 300 K, without spin–orbit coupling. The plasma frequency is Drude's, unscreened. All electrons are taken to have one mean free path λ, which isn't calculated. Correlations that make electrons heavier are left out.", "These are the figures of the magnetic order that is given, and can change much with that order.", "The remaining notes are on the crystal's structure and ground state.", "r²SCAN can give a metal moments that are too large, or that the real one lacks, and can choose the wrong order."], "values": {"plasma_frequency_eV": 1.92, "rms_fermi_velocity_1e5_m_per_s": 1.99, "resistivity_times_mean_free_path_1e-16_ohm_m2": 28.8, "lowest_plasma_frequency_eV": 1.79, "highest_plasma_frequency_eV": 2.17, "resistivity_times_mean_free_path_along_best_axis_1e-16_ohm_m2": 23.4, "resistivity_times_mean_free_path_along_worst_axis_1e-16_ohm_m2": 32.5}, "structure": {"cell": {"a": 4.759, "c": 7.762}, "sites": [["W", "4f", "1/3", "2/3", 0.0624], ["Mn", "6h", 0.8294, 0.6588, 0.25], ["Si", "2a", 0, 0, 0]], "relaxed_in": "r²SCAN", "starting_structure": "a calculated one from the Materials Project"}, "ground_state": {"method": "r²SCAN", "program": "dft", "energy_above_hull_meV_per_atom": 48, "magnetic_order": "antiferromagnetic"}, "notes_on_the_results": {"notes": ["The plasma frequency is 1.79 eV in the ab plane and 2.17 along c, with a root mean square of 1.92. On their own k-mesh, these sums have 0.45 states per eV and atom at the Fermi level.", "The resistivity times λ is 32.5 × 10⁻¹⁶ Ω m² in the ab plane and 23.4 along c, with a harmonic mean of 28.8."]}, "run_times": {"this_property": ["r²SCAN single point with band energies, 8 runs (12 atoms, 847 k-points, spin-polarised): from 15 s (bands at 56 k-points) to 1.9 min (bands at 320 k-points) on 16 vCPUs, summing to 6.4 min.", "BoltzTraP2, band interpolation and Boltzmann transport, 4 runs (12 atoms): from 6 s (12 bands, 56 irreducible k-points) to 10 s (14 bands, 675 irreducible k-points) on 4 vCPUs (AMD EPYC), summing to 30 s.", "Together these used 1.7 vCPU-hours."]}}